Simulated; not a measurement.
{"formula": "Nd3DyS6", "space_group": "R-3", "property": "band gap", "method": {"name": "HSE06, without phonons or spin–orbit coupling", "program": "our DFT code", "known_error": "In our tests on six semiconductors with 4f electrons in the core, HSE06's gap was narrower than the measured one, mostly an edge of absorption, by 0.35 eV on average and by up to 0.6."}, "notes": ["HSE06's band edges were sought on its k-mesh, at points where the ground state's bands lie at or near their edges, and where its own levels pointed to a narrower gap. So a place that symmetry doesn't fix is usually taken from those bands, and is only rough.", "Real 4f levels can lie within the gap, and absorb light below it.", "Coordinates of k are in the reciprocal axes of the conventional cell.", "The remaining notes are on the crystal's structure and ground state.", "Nd and Dy are calculated as trivalent, with their 4f electrons held in the core, so those moments and levels are left out. Their PAW files are pslibrary's, regenerated with an added f projector that was set by agreement with VASP."], "values": {"band_gap_eV": 3.53, "gap_type": "indirect", "valence_top_at": "Γ", "conduction_bottom_at": "near k = (0.44, −0.3, 0.08)", "least_direct_gap_eV": 3.56, "least_direct_gap_at": "Γ"}, "structure": {"cell": {"a": 11.75, "c": 13.825}, "sites": [["Nd", "18f", 0.0487, 0.2701, 0.2021], ["Dy", "3a", 0, 0, 0], ["Dy", "3b", 0, 0, 0.5], ["S", "18f", 0.0214, 0.209, 0.3991], ["S", "18f", 0.0313, 0.1918, 0.8788]], "relaxed_in": "r²SCAN+rVV10", "starting_structure": "a calculated one from the Alexandria database"}, "ground_state": {"method": "r²SCAN+rVV10", "program": "our DFT code", "energy_above_hull_meV_per_atom": 67, "band_gap_eV": 2.94, "magnetic_order_without_4f_moments": "none"}, "notes_on_the_results": {"notes": ["At their nearest, the two edges' k-points lie 0.24 Å⁻¹ apart."]}, "run_times": {"this_property": ["Our DFT code, HSE06 single point with band energies (20 atoms, 3×3×3 k-mesh, bands at 4 k-points): 3.9 min on 16 vCPUs (AMD EPYC)."]}}